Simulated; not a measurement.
{"material": "amorphous Ge₄₇Ga₁₉Se₃₄", "nominal_atomic_percent": {"Ga": 19.0, "Ge": 47.0, "Se": 34.0}, "how_its_cells_were_made": "A learned potential (a NEP) cooled 6 melts of about 100 atoms (starting temperature 1200 K) at 0.7 K/ps, under 0.3 GPa, and another, PET-MAD, annealed them. VASP, in r²SCAN+rVV10 without spin, then relaxed each glass's atoms and volume at 0 K. The melts were cooled under a load, which was chosen to bring six trial glasses near their measured densities. So fast a quench leaves more disorder than a real glass has, and the composition may really crystallise or unmix.", "cells": 6, "density": {"method": "The volume that VASP's r²SCAN+rVV10 gave after the learned potential's quench.", "known_error": "It was about 4% under the measured density in 32 chalcogenide glasses and films.", "g_per_cm3": 4.98}, "thermal_conductivity": {"method": "Calculated by the harmonic theory of Allen and Feldman, in r²SCAN+rVV10 without spin, by our plane-wave PAW DFT code. That relaxed each cell's atoms again at its volume, to 0.003 eV/Å, and found its force constants by perturbation theory, at 420 eV and Γ. They were interpolated to 4×4×4 wavevectors, with the long-ranged forces of the Born charges. Those forces are left out in cells 2, 5 and 6, where the filled and empty levels at that k-point, which may be a defect's, lie within 0.5 eV, and the levels there are smeared by 0.05 eV. A mode's diffusivity sums its couplings to the others by the heat flux, and we gave that sum's delta function a Gaussian's standard deviation of 0.5 to 0.54 meV, which is four spacings of the lower half of the modes. The modes have Bose–Einstein statistics, and the structure is frozen at every temperature. Anharmonicity, the long free paths of sound waves, any electrons' heat and a film's interfaces are left out.", "known_error": "It usually reads low, and it failed its check on changes. For about 35 chalcogenide glasses and films at room temperature, it gave a median of about 0.75 of the measured value, and 0.6 to 1.15 for eight in ten. Most bulk selenides read about 0.7, as did Ge₂Sb₂Te₅, the best-measured film, while one laboratory's films and two Te-rich glasses mostly read high. It followed the changes among bulk Ge–Ga–Se glasses, but among like tellurides it did worse than assuming none. Other temperatures are unchecked, and many such glasses soften or crystallise below 600 K.", "numerical_tests": "In tests on about ten chalcogenide cells, another k-point moved the value at 300 K by up to 4%, and the recommended 500 eV by about 1% at most. Leaving out the Born charges' forces lowered it by 2 to 6%. VASP's force constants, with our own sum, gave 7% more in one cell. Twice the atoms moved GeSe₂'s by −1 ± 3%.", "cautions": ["Some of these results are doubtful; see the notes after them."], "at_300_k_w_per_m_k": 0.281, "its_standard_error_over_the_cells": 0.003, "by_cell_at_300_k_w_per_m_k": {"1": 0.283, "2": 0.279, "3": 0.271, "4": 0.279, "5": 0.287, "6": 0.289}, "thermal_diffusivity_at_300_k_mm2_per_s": 0.178, "by_temperature_w_per_m_k": {"100 K": 0.237, "150 K": 0.262, "200 K": 0.273, "250 K": 0.278, "300 K": 0.281, "400 K": 0.284, "500 K": 0.286, "600 K": 0.287}, "notes_on_the_results": {"cautions": ["In cell 2, some interpolated modes away from Γ are imaginary, and are left out."]}}, "minimum_thermal_conductivity": {"method": "Cahill and Pohl's formula, for comparison, with the speeds of sound from Voigt's averages of VASP's r²SCAN+rVV10 elastic constants. For those a learned potential proposed how the ions follow a strain.", "known_error": "It reads high. For about 35 chalcogenides, the value at 300 K was a median 1.3 times the measured one, and 1.1 to 2.1 for eight in ten. Such cells' Young's moduli average about 14% under the measured ones, so the speeds are probably a little low.", "longitudinal_and_transverse_speeds_km_per_s": [3.66, 2.1], "at_300_k_w_per_m_k": 0.49, "at_high_temperature_w_per_m_k": 0.52}, "thermodynamics": {"method": "Our harmonic sums over the same r²SCAN+rVV10 modes of our DFT code, at constant volume.", "known_error": "They weren't checked against measurements. They leave out anharmonicity, expansion, the glass transition and the configurational entropy.", "heat_capacity_j_per_g_k": {"100 K": 0.22, "150 K": 0.271, "200 K": 0.296, "250 K": 0.309, "300 K": 0.317, "400 K": 0.325, "500 K": 0.329, "600 K": 0.331}, "vibrational_entropy_at_300_k_j_per_k_and_mole_of_atoms": 36.8, "zero_point_energy_mev_per_atom": 29.3}, "vibrations": {"method": "Our sums over the same harmonic r²SCAN+rVV10 modes and Allen–Feldman diffusivities of our DFT code, with the cells pooled. A participation ratio is 1 where all atoms share a mode's energy equally.", "known_error": "They weren't checked against measurements. In four cells of various glasses, VASP's wavenumbers agreed within about 5 cm⁻¹ (root mean square). So small a cell describes the lowest band poorly, and overstates a localised mode's participation ratio.", "columns": ["per cent of the modes", "their mean diffusivity in mm²/s", "per cent of the conductivity at 300 K", "their mean participation ratio at Γ", "per cent of the infrared intensity at Γ, by the Born charges of cells 1, 3 and 4"], "by_wavenumber_per_cm": {"0 to 20": [0.4, 1.991, 4.3, 0.18, 0.0], "20 to 40": [3.2, 0.585, 11.2, 0.38, 0.6], "40 to 60": [8.0, 0.341, 16.1, 0.49, 1.7], "60 to 80": [11.7, 0.285, 19.6, 0.53, 2.9], "80 to 100": [11.7, 0.225, 15.5, 0.55, 3.9], "100 to 120": [7.0, 0.153, 6.3, 0.44, 3.3], "120 to 140": [3.8, 0.173, 3.8, 0.35, 4.3], "140 to 160": [4.8, 0.163, 4.4, 0.37, 4.8], "160 to 180": [5.8, 0.13, 4.3, 0.36, 7.9], "180 to 200": [7.1, 0.104, 4.1, 0.36, 12.5], "200 to 220": [7.8, 0.088, 3.7, 0.34, 18.0], "220 to 240": [8.0, 0.068, 2.9, 0.32, 13.1], "240 to 260": [7.6, 0.05, 2.0, 0.27, 10.1], "260 to 280": [7.2, 0.038, 1.4, 0.21, 9.9], "280 to 300": [4.7, 0.018, 0.4, 0.1, 5.8], "300 to 320": [1.3, 0.005, 0.0, 0.05, 1.1]}}, "dielectric_response": {"method": "Perturbation theory in r²SCAN+rVV10 by our DFT code, on one shifted k-point, with the ions' part from the harmonic modes at Γ. One soft mode can dominate that part in a cell, so these are medians over cells 1, 3 and 4.", "known_error": "These weren't checked against measurements, and defect levels in a quenched cell's gap can inflate them. In 99 chalcogenide cells the electronic constant was a median 6% above that of a method in VASP, and the static one 9%. In cells 1, 3 and 4, the program warned that the k-points may be too few for this response.", "electronic_dielectric_constant": 13.8, "static_dielectric_constant": 18.7, "mean_born_charges_e": {"Ga": 2.44, "Ge": 0.65, "Se": -2.16}}, "run_times": ["r²SCAN+rVV10 relaxation, perturbation theory with a field and Allen–Feldman sums in our DFT code, 3 runs (97 to 103 atoms): 2,657 to 3,515 s each on 16 vCPUs (AMD EPYC).", "r²SCAN+rVV10 relaxation, perturbation theory and Allen–Feldman sums in our DFT code, 3 runs (97 to 103 atoms): 1,035 to 4,514 s each on 16 vCPUs (AMD EPYC)."]}